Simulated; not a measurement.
{"formula": "YMg5Ag6", "space_group": "P2/m", "property": "plasma frequency and Fermi velocity", "method": {"name": "r²SCAN", "program": "The DFT code and BoltzTraP2 26.3.1", "known_error": "In our tests on 28 metals, its plasma frequencies missed the measured ones by 13% in the median and were mostly too high, most of all in the magnets Fe and FeSn, at 1.7 and 2.6 times the measured."}, "notes": ["BoltzTraP2 interpolated the bands from 1830 irreducible k-points. The sums over the Fermi surface are at 300 K, without spin–orbit coupling. The plasma frequency is Drude's, unscreened. All electrons are taken to have one mean free path λ, which isn't calculated. Correlations that make electrons heavier are left out."], "values": {"plasma_frequency_eV": 4.99, "rms_fermi_velocity_1e5_m_per_s": 7.19, "resistivity_times_mean_free_path_1e-16_ohm_m2": 15.4, "lowest_plasma_frequency_eV": 4.09, "highest_plasma_frequency_eV": 5.47, "resistivity_times_mean_free_path_along_best_axis_1e-16_ohm_m2": 13.6, "resistivity_times_mean_free_path_along_worst_axis_1e-16_ohm_m2": 20.5}, "structure": {"cell": {"a": 4.786, "b": 6.763, "c": 7.506, "beta": 108.37}, "sites": [["Y", "1a", 0, 0, 0], ["Mg", "1b", 0, 0.5, 0], ["Mg", "2m", 0.3289, 0, 0.6595], ["Mg", "2n", 0.3375, 0.5, 0.6782], ["Ag", "2j", 0.5, 0.2621, 0], ["Ag", "4o", 0.1749, 0.2649, 0.3451]], "relaxed_in": "r²SCAN", "starting_structure": "a calculated one from the Alexandria database"}, "ground_state": {"method": "r²SCAN", "program": "dft", "energy_above_hull_meV_per_atom": 29, "magnetic_order": "none"}, "notes_on_the_results": {"notes": ["The plasma frequency is 5.47 eV along b, 5.30 along a and 4.09 normal to the ab plane, with a root mean square of 4.99. On their own k-mesh, these sums have 0.35 states per eV and atom at the Fermi level.", "The resistivity times λ is 13.6 × 10⁻¹⁶ Ω m² along b, 13.8 at 2° from a and 20.5 at 2° from the normal to the ab plane, with a harmonic mean of 15.4.", "The remaining notes are on the crystal's structure and ground state.", "The crystal's structure is within 0.1 Å of space group Cmmm."]}, "run_times": {"this_property": ["r²SCAN single point with band energies, 8 runs (12 atoms, 192 k-points): from 13 s (bands at 96 k-points) to 35 s (bands at 915 k-points) on 16 vCPUs (AMD EPYC), summing to 3.2 min.", "BoltzTraP2, band interpolation and Boltzmann transport, 4 runs (12 atoms, 7 bands): from 11 s (96 irreducible k-points) to 27 s (1,830 irreducible k-points) on 4 vCPUs (AMD EPYC), summing to 66 s.", "Together these used 55 vCPU-minutes."]}}